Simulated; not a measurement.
{"formula": "Ca3Si2As4", "space_group": "P2_1/c", "property": "relaxed structure and formation energy", "method": {"name": "r²SCAN", "program": "dft", "known_error": "On compounds other than oxides and halides in our tests, it missed measured formation enthalpies by 0.06 eV per atom and volumes by 1.6% on average. Its competing phases and elements may have used any of our builds. Put on one zero, their energies agreed within 0.13 meV per atom in nine of ten, but about one magnetic run in fifty ended in another state."}, "notes": ["A learned potential took the relaxation's first steps, and DFT finished it. No distortion of lower symmetry was looked for, except any that an order of spins or orbitals brings, so the crystal may be unstable against one.", "The hull is built from a list of measured and predicted phases of these elements, in the same method. Most of those were relaxed by a learned potential and then loosely by DFT, which in a few left the potential's cell as it was.", "A label such as Ca1 counts that element's sites, in the structure's order.", "The formation energy is relative to fcc Ca, diamond Si and black As (not its usual form).", "The gap in r²SCAN is typically 20 to 30% too narrow, by our tests."], "caution": "Some of these results are doubtful; see the notes after them.", "values": {"formation_energy_eV_per_atom": -0.988, "energy_above_hull_meV_per_atom": 0, "cohesive_energy_eV_per_atom": 4.0, "band_gap_eV": 1.12, "gap_is_direct": true, "least_direct_gap_eV": 1.12, "density_g_per_cm3": 3.69, "volume_Å3_per_atom": 23.78, "magnetic_order": "none", "dimensions_of_bonding": 3, "is_polar": false, "nearest_neighbours_Å": {"Si–As": 2.33, "Ca–As": 2.95}, "neighbours": {"Ca1, Ca2 and Ca3": "6 As at 2.95 to 3.16 Å [CaAs₆ octahedron, angles 80 to 100°]", "Si1 and Si2": "3 As at 2.33 to 2.41 Å and 1 Si at 2.33 Å [SiAs₃, with angles of 111 to 117°]", "As1 and As4": "1 Si at 2.33 to 2.34 Å and 5 Ca at 2.95 to 3.02 Å", "As2 and As3": "2 Si at 2.37 to 2.41 Å (93 to 97° apart) and 4 Ca at 3.03 to 3.16 Å"}, "shortest_distances_of_other_pairs_Å": {"Ca–Si": 3.38, "Ca–Ca": 3.93}, "lowest_mixture_of_other_formulas": [{"formula": "Ca4SiAs4", "space_group": "P-43n", "share_of_atoms": 0.75, "formation_energy_eV_per_atom": -1.205, "structure_is_by_analogy": true}, {"formula": "SiAs", "space_group": "Cmc2_1", "share_of_atoms": 0.222, "formation_energy_eV_per_atom": -0.124, "structure_is_by_analogy": true}, {"formula": "Si", "share_of_atoms": 0.028}], "energy_above_that_mixture_meV_per_atom": -57}, "measured": ["Measured at an unlisted temperature: a = 7.303 Å, b = 17.730 Å, c = 7.155 Å and β = 111.66° (Angewandte Chemie (German Edition) 92, 480, 1980; COD 1528464). The relaxed volume is 0.6% smaller. In the measured cell, the relaxed fractional coordinates put every atom within 0.02 Å of its measured place.", "Measured: volume 23.92 Å³/atom (diffraction)."], "structure": {"cell": {"a": 7.284, "b": 17.683, "c": 7.15, "beta": 111.64}, "sites": [["Ca", "4e", 0.2192, 0.1838, 0.0129], ["Ca", "4e", 0.2548, 0.0602, 0.5114], ["Ca", "4e", 0.2612, 0.5594, 0.5027], ["Si", "4e", 0.2121, 0.6295, 0.0297], ["Si", "4e", 0.3153, 0.7402, 0.9202], ["As", "4e", 0.0081, 0.5616, 0.7521], ["As", "4e", 0.0385, 0.687, 0.2228], ["As", "4e", 0.4966, 0.1972, 0.7716], ["As", "4e", 0.4977, 0.5678, 0.2417]], "relaxed_in": "r²SCAN", "before_relaxation": {"source": "a measured one from the Crystallography Open Database", "space_group": "P2_1/c", "cell": {"a": 7.303, "b": 17.73, "c": 7.155, "beta": 111.66}, "sites": [["Ca", "4e", 0.2174, 0.1838, 0.0137], ["Ca", "4e", 0.2562, 0.0605, 0.5123], ["Ca", "4e", 0.2612, 0.5591, 0.5042], ["Si", "4e", 0.213, 0.6299, 0.0294], ["Si", "4e", 0.3164, 0.7405, 0.9198], ["As", "4e", 0.0082, 0.5617, 0.752], ["As", "4e", 0.039, 0.6872, 0.2215], ["As", "4e", 0.4958, 0.1973, 0.7709], ["As", "4e", 0.4981, 0.5687, 0.2422]]}}, "notes_on_the_results": {"notes": ["Through its 6 As, Ca1 shares edges with 8 Ca and 1 Si, and corners with 4 Ca (Ca–As–Ca 171 to 177°) and 8 Si. Through their 6 As, Ca2 and Ca3 each share edges with 9 Ca and 2 Si, and corners with 4 Ca (Ca–As–Ca 171 to 178°) and 4 Si. Through its 3 As, Si1 shares edges with 3 Ca, and corners with 8 Ca and 1 Si (Si–As–Si 93°). Through its 3 As, Si2 shares edges with 2 Ca, and corners with 8 Ca and 3 Si (Si–As–Si 93 to 97°).", "Learned potentials relaxed some other structures of this formula and put them higher, and DFT didn't calculate them, so one may still be lower. The nearest is in space group C2/c, and is estimated to lie about 5 meV per atom higher.", "The relaxed crystal is itself among the listed phases, one from the Materials Project, and the Materials Project or the COD lists a sample in its space group.", "No moments survive from a start with parallel spins.", "The band gap is direct, at Γ. The conduction bands are as low at the zone-boundary point k = (0.5, 0, −0.5), to within 0.01 eV. Here k is in the reciprocal axes of the conventional cell."]}, "run_times": {"relaxation_and_ground_state": ["The learned potential PET-MAD, first guess at the structure, which DFT may not use (36 atoms): 10 s on 4 vCPUs (AMD EPYC).", "r²SCAN single point, 2 runs (36 atoms): 19 s (12 k-points, spin-polarised) and 21 s (60 k-points) on 16 vCPUs (AMD EPYC).", "r²SCAN relaxation (36 atoms, 12 k-points, 6 steps): 27 s on 16 vCPUs (AMD EPYC).", "r²SCAN single point with band energies, 2 runs (36 atoms, 12 k-points): 27 s (bands at 20 k-points) and 47 s (bands at 42 k-points) on 16 vCPUs (AMD EPYC).", "Together these used 38 vCPU-minutes."]}}